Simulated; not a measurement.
{"formula": "Mn5Co6As", "space_group": "Immm", "property": "magnetic ground state among collinear orders", "method": {"name": "r²SCAN", "program": "dft", "known_error": "On metals of V to Ni other than oxides and halides in our tests, it told rightly whether a magnet has a net moment or is an antiferromagnet in 82 of 96, made strong magnets' net moments 14% too large on average, and gave moments to 13 of 22 that have no magnetic order. Its competing phases and elements may have used any of our builds. Put on one zero, their energies agreed within 0.13 meV per atom in nine of ten, but about one magnetic run in fifty ended in another state."}, "notes": ["The moments are spins alone, and a site's is that within a sphere whose radius is about 0.4 of its atom's shortest bond.", "A label such as Mn1 counts that element's sites, in the structure's order.", "The polarisation is averaged over about 0.1 eV.", "r²SCAN puts the magnetic metals Cr, Fe and Co too low in energy beside many of their compounds, so one that has been made can seem unstable, most of all where that element is among its competing phases.", "r²SCAN can give a metal moments that are too large, or that the real one lacks, and can choose the wrong order.", "r²SCAN's large moments on Mn made several metals' volumes over 5% too large in our tests."], "caution": "Some of these results are doubtful; see the notes after them.", "structure": {"cell": {"a": 4.023, "b": 5.7, "c": 12.108}, "sites": [["Mn", "2a", 0, 0, 0], ["Mn", "4i", 0, 0, 0.3302], ["Mn", "4j", 0.5, 0, 0.1664], ["Co", "4h", 0, 0.2471, 0.5], ["Co", "8l", 0, 0.2516, 0.1658], ["As", "2d", 0.5, 0, 0.5]], "relaxed_in": "r²SCAN", "starting_structure": "a guess, made by putting other elements into another crystal's structure, and relaxing or resizing it with learned potentials"}, "values": {"magnetic_order": "ferromagnetic", "kind_of_order_is_decided_in_this_method": true, "net_moment_μB_per_formula_unit": 22.0, "magnetisation_T": 1.85, "site_moments_μB": {"Mn1": 3.16, "Mn2": 3.11, "Mn3": 3.19, "Co1": 1.06, "Co2": 1.21, "As": -0.04}, "spin_polarisation_at_fermi_level_percent": 100, "whole_band_gap_of_the_insulating_spin_eV": 1.05, "list_of_orders": [{"order": "parallel spins", "energy_meV_per_magnetic_atom": 0}, {"order": "spins opposed in none of the other Co2–Mn2 pairs at 2.45 Å, none of the bridged Co2–Mn2 pairs at 2.46 Å and all of the Co2–Mn1 pairs at 2.47 Å", "energy_meV_per_magnetic_atom": 73}, {"order": "spins opposed in all of the other Co2–Mn2 pairs at 2.45 Å, none of the bridged Co2–Mn2 pairs at 2.46 Å and none of the Co2–Mn1 pairs at 2.47 Å", "energy_meV_per_magnetic_atom": 83}]}, "ground_state": {"method": "r²SCAN", "program": "dft", "energy_above_hull_meV_per_atom": 41}, "notes_on_the_results": {"notes": ["By their coarse meshes of k-points, the list's energies can be several meV off.", "This is the lowest state found from 33 collinear starts. The list's distances and energies, per Mn or Co atom, are from rougher runs with fewer k-points, on the structure relaxed from parallel spins. With the two compared states relaxed and with the full k-points, the best other state lies 64 meV per Mn or Co atom higher. The list leaves out further states, from +114 up.", "It is a half-metal, with its gap in the minority spin."]}}